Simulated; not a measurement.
{"formula": "Ti2VPd", "space_group": "P4_2/mmc", "property": "magnetocrystalline anisotropy and orbital moments", "method": {"name": "r²SCAN with spin–orbit coupling, in the projected form, by second variation, summed by tetrahedra", "program": "dft", "known_error": "On 20 ferromagnetic metals in our tests, given their measured structures and orders, it had the measured easy direction for 16 and the anisotropy constant within a factor of two for 10, but another order can reverse its sign. r²SCAN has no unique form for spins that can tilt. On 60 random magnets with small cells, in the DFT code but with smearing, older PAW data and coarser k-meshes, the spin–orbit part in its multicollinear form, which we trust less, differed from the projected form's by a median of 21%, and had the other sign for 6. In the projected form, second variation came within 10% of self-consistent runs for 56 of the 58 of those that had both."}, "notes": ["The anisotropy is for 0 K, and includes the dipolar energy. We haven't tested the orbital moments against measurements.", "The remaining notes are on the crystal's structure and ground state.", "r²SCAN can give a metal moments that are too large, or that the real one lacks, and can choose the wrong order."], "values": {"anisotropy_constant_MJ_per_m3": -0.25, "anisotropy_energy_meV_per_magnetic_atom": -0.095, "easy_plane_at_right_angles_to": "c", "direction_is_clear_of_the_k_point_error": true, "orbital_moments_μB": {"spins along c": {"V": -0.028}, "spins along a": {"V": -0.019}}}, "structure": {"cell": {"a": 4.984, "c": 4.94}, "sites": [["Ti", "4j", 0.2539, 0, 0], ["V", "2f", 0.5, 0.5, 0.25], ["Pd", "2c", 0, 0.5, 0]], "relaxed_in": "r²SCAN", "starting_structure": "a calculated one from the Open Quantum Materials Database"}, "ground_state": {"method": "r²SCAN", "program": "dft", "energy_above_hull_meV_per_atom": 66, "magnetic_order": "antiferromagnetic"}, "notes_on_the_results": {"notes": ["In the calculated order, spins are opposed in all of the V–V pairs at 2.47 Å. The real crystal's pattern can be another.", "Spin–orbit coupling is added to the collinear state by second variation. In r²SCAN the spin moments within atomic spheres are V ±1.36 μB.", "The spins lie in the plane at right angles to c. Along c they cost 0.095 meV per magnetic atom more, so K = −0.249 MJ/m³, to within about 0.043 from the k-points and how they are summed.", "In meV per magnetic atom, the energy along a less that along c is made of −0.073 from spin–orbit coupling in second variation with smearing, +0.002 from removing the smearing and −0.025 from the dipolar fields between the atoms (without a sample's shape). Half the change in each element's spin–orbit energy is Ti +0.008, V +0.003, Pd −0.084. That splits what two elements cause together equally between them, and would add up to the first part if second order were exact.", "Orbital moments are means over a site's atoms, projected on orthogonalised (Löwdin) atomic orbitals, in second variation, and positive where parallel to the atom's spin.", "The dipolar part is summed over the spin density of the run without spin–orbit coupling. It leaves out each atom's field on itself, taking an atom to be all the points that lie nearest to it. With touching spheres as the atoms, it would be −0.028 meV per magnetic atom, in place of −0.025.", "In its projected form, r²SCAN sees the spin density only along the direction that is being tested, so a tilt of the spins away from that direction has no exchange field.", "The finest k-mesh has 3,456 points. The directions' energies are summed on it by tetrahedra, which have no smearing but converge more slowly with the k-mesh. The density, the spin and orbital moments and the elements' shares have a Gaussian smearing of 0.1 eV. The PAW data and the cutoff, of 429 eV, are the defaults of the DFT code.", "The remaining notes are on the crystal's structure and ground state.", "The crystal lies 66 meV per atom above another structure of this formula, one from OQMD in space group P4/mmm."]}, "run_times": {"this_property": ["r²SCAN single point (8 atoms, 432 k-points, spin-polarised): 53 s on 4 vCPUs (Intel Xeon).", "NumPy and SciPy, dipolar sum over the spin density: 6 s on 4 vCPUs (Intel Xeon).", "r²SCAN single point with force-theorem magnetic anisotropy, continued from the converged state (8 atoms, 432 k-points, 3,456-point k-mesh for the non-self-consistent bands, spin-polarised): 7.2 min on 4 vCPUs (Intel Xeon).", "Together these used 33 vCPU-minutes."]}}